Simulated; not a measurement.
{"formula": "Na2MgHfS4", "space_group": "P2/m", "property": "orbital make-up of the electronic states", "method": {"name": "r²SCAN, with Löwdin's projections of the states", "program": "our DFT code", "known_error": "In our tests on 61 crystals, our DFT code and VASP agreed within 0.05 eV on a centre and 1 point on a share nine times in ten, but another choice of orbitals often changes a share by 10 to 60% of itself, and typically moves a centre by 0.1 eV, or by 0.3 for an early metal's d and 0.7 for a metal's p."}, "notes": ["Our DFT code projects the states on free atoms' orbitals, made orthogonal by Löwdin's method, and our own script averages over energy, so counts and shares are approximate.", "A shell's centre is the mean energy of the middle 80% of its filled states, over all its element's atoms, and its marks are the means around their 10% and 90% points. Its count includes its share of the bonds, so a formally empty shell has one too.", "Energies are from the valence-band top, and states are counted down to −17 eV. A shell may have gaps between its marks, so its centre is a mean and needn't be a level. Weight in a distant band can pull a mark far out, and the centre too.", "The shares of the highest filled and the lowest empty state are means over any states that are degenerate with them. Those within 0.3 eV can differ, since a flatter band nearby can outweigh that state.", "The rest of the states lies in shells that aren't named, such as most elements' outer s, or in no orbital, as between the atoms. Most metals' empty p shells aren't projected on, so their neighbours' counts and shares take in part of that weight.", "These states are calculated without spin–orbit coupling, which would split Hf 5d.", "The remaining notes are on the crystal's structure and ground state.", "The gap in r²SCAN is typically 20 to 30% too narrow, by our tests."], "values": {"filled_shells": {"Hf 5d": {"electrons_per_atom": 2.5, "centre_eV": null, "lower_mark_eV": null, "upper_mark_eV": -1.5}, "S 3p": {"electrons_per_atom": 5.1, "centre_eV": -2.0, "lower_mark_eV": -3.7, "upper_mark_eV": -0.5}}, "shares_within_0.3_eV_of_the_valence_band_top_percent": {"S 3p": 97, "Hf 5d": 1, "the rest": 2}, "shares_within_0.3_eV_of_the_conduction_band_bottom_percent": {"Hf 5d": 77, "S 3p": 11, "the rest": 12}, "shares_of_the_highest_filled_state_percent": {"S 3p": 98, "the rest": 2}, "shares_of_the_lowest_empty_state_percent": {"Hf 5d": 79, "S 3p": 8, "the rest": 13}}, "structure": {"cell": {"a": 6.492, "b": 3.747, "c": 6.9, "beta": 108.17}, "sites": [["Na", "1a", 0, 0, 0], ["Na", "1e", 0.5, 0.5, 0], ["Mg", "1f", 0, 0.5, 0.5], ["Hf", "1g", 0.5, 0, 0.5], ["S", "2m", 0.2456, 0, 0.7138], ["S", "2n", 0.2679, 0.5, 0.2811]], "relaxed_in": "r²SCAN", "starting_structure": "a calculated one from the Alexandria database"}, "ground_state": {"method": "r²SCAN", "program": "our DFT code", "energy_above_hull_meV_per_atom": 10, "magnetic_order": "none"}, "notes_on_the_results": {"notes": ["Part of Hf 5d lies far down, among the s bands, which pull its lower mark down to −11.5 eV, and can pull its centre too, which comes out at −3.71 eV, so neither is given as a value."]}, "run_times": {"this_property": ["Our DFT code, r²SCAN single point with density of states (8 atoms, 112 k-points, 1,215-point k-mesh for the density of states): 24 s on 16 vCPUs (Intel Xeon)."]}}